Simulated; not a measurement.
{"formula": "TaNbTe4", "space_group": "P1", "property": "electric field gradients and quadrupole couplings", "method": {"name": "r²SCAN+rVV10", "program": "dft", "known_error": "In our tests on 74 crystals, 83 quadrupole couplings of various elements lay typically 10% from the measured ones, and within 25% four times in five, though small ones can be far off."}, "notes": ["The gradients are for atoms at rest. Vzz is the tensor's principal value of largest size. A coupling is the size of eQVzz/h, for the isotope's tabulated quadrupole moment Q (Stone, IAEA, INDC(NDS)-0833, 2021). A site's number counts its element's sites in the structure's order.", "Spin–orbit coupling is left out, which can move the gradients at and beside Ta and Te. In our tests it moved some heavy elements' by next to nothing, and Bi's in Bi₂Se₃ by over half."], "caution": "Some of these results are doubtful; see the notes after them.", "values": {"sites": {"Ta1": {"Vzz_1e21_V_per_m2": -13.2, "asymmetry": 0.97, "isotope": "181Ta", "quadrupole_coupling_size_MHz": 1009, "highest_NQR_line_MHz": 194}, "Ta2": {"Vzz_1e21_V_per_m2": 10.8, "asymmetry": 0.73, "isotope": "181Ta", "quadrupole_coupling_size_MHz": 830, "highest_NQR_line_MHz": 168}, "Ta3": {"Vzz_1e21_V_per_m2": 10.9, "asymmetry": 0.73, "isotope": "181Ta", "quadrupole_coupling_size_MHz": 832, "highest_NQR_line_MHz": 168}, "Nb1": {"Vzz_1e21_V_per_m2": -5.43, "asymmetry": 0.95, "Vzz_axis": "at 25° to its shortest bond (to Te)", "isotope": "93Nb", "quadrupole_coupling_size_MHz": 42.0, "highest_NQR_line_MHz": 6.46}, "Nb2": {"Vzz_1e21_V_per_m2": -5.46, "asymmetry": 0.97, "isotope": "93Nb", "quadrupole_coupling_size_MHz": 42.3, "highest_NQR_line_MHz": 6.48}, "Nb3": {"Vzz_1e21_V_per_m2": -5.51, "asymmetry": 0.93, "Vzz_axis": "at 26° to its shortest bond (to Te)", "isotope": "93Nb", "quadrupole_coupling_size_MHz": 42.6, "highest_NQR_line_MHz": 6.58}, "Te1": {"Vzz_1e21_V_per_m2": 13.4, "asymmetry": 0.94}, "Te2": {"Vzz_1e21_V_per_m2": 11.5, "asymmetry": 0.36}, "Te3": {"Vzz_1e21_V_per_m2": 11.1, "asymmetry": 0.44}, "Te4": {"Vzz_1e21_V_per_m2": 14.2, "asymmetry": 0.81}, "Te5": {"Vzz_1e21_V_per_m2": -18.2, "asymmetry": 0.05}, "Te6": {"Vzz_1e21_V_per_m2": -17.9, "asymmetry": 0.05}, "Te7": {"Vzz_1e21_V_per_m2": 13.4, "asymmetry": 0.94}, "Te8": {"Vzz_1e21_V_per_m2": 11.4, "asymmetry": 0.62}, "Te9": {"Vzz_1e21_V_per_m2": 10.9, "asymmetry": 0.46}, "Te10": {"Vzz_1e21_V_per_m2": 14.1, "asymmetry": 0.81}, "Te11": {"Vzz_1e21_V_per_m2": -18.2, "asymmetry": 0.04}, "Te12": {"Vzz_1e21_V_per_m2": -18.8, "asymmetry": 0.06}}}, "structure": {"cell": {"a": 7.328, "b": 7.638, "c": 9.877, "alpha": 110.62, "beta": 100.69, "gamma": 103.89}, "sites": [["Ta", "1a", 0, 0, 0], ["Ta", "1a", 0.1743, 0.9867, 0.7089], ["Ta", "1a", 0.6735, 0.9867, 0.7088], ["Nb", "1a", 0.3486, 0.9736, 0.4204], ["Nb", "1a", 0.4995, 0.9997, 0.9983], ["Nb", "1a", 0.8484, 0.9736, 0.4205], ["Te", "1a", 0.0229, 0.6892, 0.4034], ["Te", "1a", 0.1314, 0.1971, 0.3284], ["Te", "1a", 0.2164, 0.7772, 0.0901], ["Te", "1a", 0.3241, 0.2835, 0.016], ["Te", "1a", 0.3564, 0.7043, 0.7211], ["Te", "1a", 0.4917, 0.2694, 0.6976], ["Te", "1a", 0.5232, 0.689, 0.4033], ["Te", "1a", 0.6314, 0.1967, 0.3285], ["Te", "1a", 0.7172, 0.7774, 0.0902], ["Te", "1a", 0.8257, 0.2835, 0.0159], ["Te", "1a", 0.8571, 0.7054, 0.7233], ["Te", "1a", 0.9917, 0.2692, 0.6973]], "relaxed_in": "r²SCAN+rVV10", "starting_structure": "a calculated one from the Materials Project"}, "ground_state": {"method": "r²SCAN+rVV10", "program": "dft", "energy_above_hull_meV_per_atom": 8, "magnetic_order": "none"}, "notes_on_the_results": {"notes": ["By Löwdin's projections, Nb1's d orbitals hold 4.35 electrons, and dxy + dx²−y² − (dxz + dyz)/2 − dz² is −0.18, with z along the axis of Vzz; Nb2's d orbitals hold 4.36 electrons, and dxy + dx²−y² − (dxz + dyz)/2 − dz² is −0.17, with z along the axis of Vzz; Nb3's d orbitals hold 4.36 electrons, and dxy + dx²−y² − (dxz + dyz)/2 − dz² is −0.18, with z along the axis of Vzz. These counts move charge from anions to cations, so they compare only between sites with like neighbours, and to about 0.03 electron. A positive imbalance makes Vzz more positive, but uneven p orbitals, which aren't counted, often outweigh it.", "At Ta1, Ta2, Ta3, Te1, Te2, Te3, Te4, Te5, Te6, Te7, Te8, Te9, Te10, Te11 and Te12, a coarser mesh of k-points may change the gradient by up to a quarter, or by 0.04 × 10²¹ V/m² where it is small.", "Where the asymmetry is near 1, Vzz's sign and axis say little."]}, "run_times": {"this_property": ["r²SCAN+rVV10 single point with electric field gradients, 2 runs (18 atoms): 48 s (210 k-points) and 2.1 min (486 k-points) on 16 vCPUs (AMD EPYC).", "r²SCAN+rVV10 single point (18 atoms, 210 k-points): 1.8 min on 16 vCPUs (AMD EPYC).", "Together these used 75 vCPU-minutes."]}}